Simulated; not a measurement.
{"formula": "Li3PO4", "space_group": "Pnma", "property": "surface energy and band edges", "of": {"face": "(2 1 0)", "termination": "Li, with O at 0.20 Å and Li at 0.30 Å beneath it as cut"}, "method": {"name": "r²SCAN on a slab, with HSE06 for the band edges that are marked so", "program": "dft", "known_error": "In our tests on ten faces, ionisation energies were on average 0.4 eV off in HSE06 and 0.8 in r²SCAN, and up to 1.1 and 1.7 too low (MgO), and seven faces' affinities 0.3 and 0.4 eV off on average, and up to 0.9 and 1.2; the surface energy is untested."}, "notes": ["The band edges are the crystal's own, and leave out the face's states in the gap.", "The cut breaks 15.2 Li–O (1.93 to 1.98 Å) bonds per nm², for the two new faces together.", "The slab is bare and stoichiometric. A learned potential (PET-OMat) chose its cut and starting positions, from which r²SCAN relaxed it, with its middle held. A reconstruction may have been missed.", "The remaining notes are on the crystal's structure and ground state.", "The gap in r²SCAN is typically 20 to 30% too narrow, by our tests."], "caution": "Some of these results are doubtful; see the notes after them.", "values": {"surface_energy_J_per_m2": 0.57, "ionisation_energy_eV": 6.29, "electron_affinity_eV": -0.4, "ionisation_energy_hse06_eV": 7.16, "electron_affinity_hse06_eV": -0.71, "filled_surface_states_above_valence_top_eV": 0.14, "tensile_surface_stress_averaged_over_directions_N_per_m": 0.1, "outer_atoms_move_out_from_slab_middle_A": {"Li": -0.15}}, "structure": {"cell": {"a": 10.444, "b": 6.092, "c": 4.906}, "sites": [["Li", "4c", 0.076, 0.25, 0.2024], ["Li", "8d", 0.1639, 0.5018, 0.8033], ["P", "4c", 0.4118, 0.25, 0.8089], ["O", "4c", 0.051, 0.25, 0.7951], ["O", "4c", 0.4109, 0.25, 0.1241], ["O", "8d", 0.1586, 0.5428, 0.2053]], "relaxed_in": "r²SCAN", "starting_structure": "a measured one from the Crystallography Open Database", "slab": {"atoms": 160, "thickness_A": 19.8, "surface_cell": {"a": 4.91, "b": 16.05, "gamma": 90.0}}}, "ground_state": {"method": "r²SCAN", "program": "dft", "energy_above_hull_meV_per_atom": 0, "magnetic_order": "none"}, "notes_on_the_results": {"notes": ["The slab's lowest empty level lies 0.9 eV below the crystal's conduction band. It isn't counted as a state of the face, since it is bound by under 0.7 eV, if at all, and so probably spreads into the vacuum.", "The gap is wider than any in our tests, so the band edges may be off by more than in those."]}, "run_times": {"this_property": ["The learned potential PET-OMat, first guess at the structure, which DFT may not use (32 atoms): 9 s on 4 vCPUs (AMD EPYC).", "The learned potential PET-OMat, screening and relaxations of candidate slabs, 4 runs: from 81 s (at most 128 atoms, 1 face) to 14 min (at most 128 atoms, 13 faces) on 16 vCPUs (AMD EPYC), summing to 25 min.", "r²SCAN relaxation in a fixed cell, 6 runs (cell with vacuum): from 8 s (32 atoms, 12 k-points, 5 steps) to 52 s (96 atoms, 4 k-points, 5 steps) on 16 vCPUs, summing to 2.9 min.", "r²SCAN single point, 7 runs (cell with vacuum): from 11 s (64 atoms, 20 k-points) to 34 s (192 atoms, 5 k-points) on 16 vCPUs, summing to 2.8 min.", "r²SCAN single point, 5 runs (32 atoms): from 19 s (60 k-points) to 38 s (20 k-points, cell with vacuum) on 4 vCPUs (Intel Xeon), summing to 2.3 min.", "r²SCAN single point with band energies, 3 runs (cell with vacuum): from 49 s (64 atoms, 20 k-points, bands at 22 k-points) to 4.2 min (192 atoms, 5 k-points, bands at 13 k-points) on 16 vCPUs (Intel Xeon), summing to 9.0 min.", "r²SCAN single point with band energies, 2 runs (32 atoms, bands at 1 k-point): 16 s (18 k-points) and 19 s (30 k-points) on 4 vCPUs (Intel Xeon).", "HSE06 single point with band energies (32 atoms, 18 k-points, bands at 2 k-points): 17 s on 16 vCPUs (AMD EPYC).", "HSE06 single point, 3 runs (cell with vacuum): from 12 s (32 atoms, 6 k-points) to 1.7 min (96 atoms, 3 k-points) on 16 vCPUs, summing to 3.5 min.", "Together these used 12 vCPU-hours.", "These runs were for 3 cuts of its faces together."]}}